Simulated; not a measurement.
{"series": "Selective deposition: MeSO₃H [methanesulfonic acid] on each surface", "what_changes": "the surface", "about": "These values are gathered from the members' own records, and the series may have further members that aren't given here. A pair of members is compared in the methods that have both. The methods disagree on it if two put it in opposite orders, each by more than any stated margin, and it's otherwise too close to tell if one is within that margin. Signs are counted likewise. A percentage is null where the mean size is within the margin. Agreement between methods doesn't show that they're right.", "quantities": [{"quantity": "the whole molecule's adsorption energy, in eV", "methods_and_checks": ["Plane-wave PAW DFT on slabs in the DFT code. Learned potentials proposed the structures, r²SCAN+rVV10 converged them, and any other method is a single point on those. Energies have no zero-point terms. The fastest of the searched reactions is taken for each member, by transition-state theory at 250 °C and 10 Pa, so its sort can change along the series. No rate can exceed the gas's collisions with a site. A star marks what is bound to the surface, and an amorphous face is one small patch, whose sites may not be typical. A product can fall back until its by-product leaves, or until a further step uses it up, which is assumed to take a second. An H atom that splits off an arriving molecule on a metal is assumed not to return. This method's transition states missed our check against measurements: r²SCAN+rVV10 put 18 of 19, mostly of small molecules on silicon and metals, lower against the gas than experiments do, and was off by 0.38 eV on average (76% of their mean size, or 3.7 decades in a rate at 250 °C), and rev-vdW-DF2 by 0.30 eV (59%). A second check judged r²SCAN+rVV10's mean errors by pass marks that we fixed beforehand. Its measurements are mostly of small molecules, and its desorptions mostly of weakly bound ones, near 200 K. The 55 free-energy barriers to desorption from metals were 22% off, mostly too high, which passes, but is no better than guessing one value for all (rev-vdW-DF2 was 30% off, mostly too low, and misses). Without Au and Ag r²SCAN+rVV10's error is 32%, which would miss. The 31 on bare oxides and graphite were 18% off, which passes (rev-vdW-DF2 was 29% off, and misses). The 20 prefactors of desorption were 1.5 decades off, mostly too high, which only just passes, but is no better than guessing one value for all. The 16 free-energy barriers to a first reaction on metals were 26% off, mostly too low, which misses (rev-vdW-DF2 was 26% off, mostly too low, and misses). The 14 free-energy barriers to a layer's decomposition on metals were 51% off, mostly too high, which misses, and is no better than guessing one value for all (rev-vdW-DF2 was 50% off, and misses). The worst was four times too high, in a perfect layer that left its fragments no free site, and 3 more layers gave no value. The 10 chances that a precursor reacts at a collision were 4.2 decades off, too high in 8, which misses, and is no better than guessing one value for all (rev-vdW-DF2 was 4.0 decades off, too high in 8, and misses). About half of those references are our estimates from the dose that saturates a face, whereas the calculation is for its best site. The 12 chances that H₂ or CH₄ reacts at a collision with a metal were 1.6 decades off, too high in 12, which passes (rev-vdW-DF2 was 1.0 decades off, too high in 10, and passes). The 43 full layers' densities were 27% off, which misses. On metals the outcome was right for 42 of 43 molecules that react on heating, and 18 of 27 that leave whole, which misses. Another 5 of its slowest cases hadn't ended. No rate was checked for a precursor of Mo, Ru or Hf, on a native oxide, or for any precursor on a layer. These are calculated steps on ideal slabs, and no forecast of whether or where a film grows, even where the methods agree. A rule that we built on such steps called 22 of 50 published cases of selective deposition rightly (44%), where always saying “no selectivity” gets 25."], "members": [{"member": "amorphous Al₂O₃ with 7.2 OH per nm²", "r²SCAN+rVV10": -1.47, "rev-vdW-DF2": -1.33, "optB88-vdW": -1.43, "HSE06-D3(BJ)": -1.45, "ωB97M-V": -1.41}, {"member": "amorphous HfO₂ with 6.7 OH per nm²", "r²SCAN+rVV10": -1.21, "rev-vdW-DF2": -1.04, "optB88-vdW": -1.2, "HSE06-D3(BJ)": -1.32, "ωB97M-V": -1.21}, {"member": "amorphous SiO₂ with 4.1 OH per nm²", "r²SCAN+rVV10": -1.24, "rev-vdW-DF2": -1.16, "optB88-vdW": -1.35, "HSE06-D3(BJ)": -1.32, "ωB97M-V": -1.25}, {"member": "amorphous Si₃N₄ with 4.3 NH₂ and 4.3 NH per nm²", "note": "One of its paths starts from a minimum at about -1.6 eV in r²SCAN+rVV10, which lies below the bound molecule but wasn't counted as whole. A molecule that settles there is held more firmly, and may face higher barriers, than is given.", "r²SCAN+rVV10": -1.1, "rev-vdW-DF2": -1.0, "optB88-vdW": -1.09, "HSE06-D3(BJ)": -1.17, "ωB97M-V": -1.03}, {"member": "bare Cu(111)", "r²SCAN+rVV10": -0.71, "rev-vdW-DF2": -0.5, "optB88-vdW": -0.59}, {"member": "bare Mo(110)", "note": "The search for poses also met a reacted state (MeSO₃H → CH₄SO₂* + O*) at about -3.9 eV in r²SCAN+rVV10, below the bound molecule and every product on the surface that is given. No path to it is given, so the molecule may be held more firmly than these values and rates suggest.", "r²SCAN+rVV10": -1.19, "rev-vdW-DF2": -0.99, "optB88-vdW": -1.03}, {"member": "bare Ru(0001)", "note": "The search for poses also met a reacted state (MeSO₃H → CH₃SO₂* + HO*) at about -3.3 eV in r²SCAN+rVV10, below the bound molecule and every product on the surface that is given. No path to it is given, so the molecule may be held more firmly than these values and rates suggest.", "r²SCAN+rVV10": -1.14, "rev-vdW-DF2": -0.86, "optB88-vdW": -0.89}, {"member": "bare TiN(100)", "r²SCAN+rVV10": -0.97, "rev-vdW-DF2": -0.8, "optB88-vdW": -0.92}, {"member": "bare W(110)", "note": "The search for poses also met a reacted state (MeSO₃H → CH₃SO₃* + H*) at about -3.5 eV in r²SCAN+rVV10, below the bound molecule and every product on the surface that is given. No path to it is given, so the molecule may be held more firmly than these values and rates suggest.", "r²SCAN+rVV10": -1.2, "rev-vdW-DF2": -1.01, "optB88-vdW": -1.05}, {"member": "methylated amorphous SiO₂ (a model of SiOCH), with 2.8 Si–CH₃ and 1.4 OH per nm²", "r²SCAN+rVV10": -0.98, "rev-vdW-DF2": -0.91, "optB88-vdW": -1.1, "HSE06-D3(BJ)": -1.06, "ωB97M-V": -1.0}], "agreement": {"margin": 0.03, "all methods": {"on_each_member's_sign": {"agree": 10, "disagree": 0}, "on_each_pair's_order": {"agree": 32, "disagree": 6, "too_close_to_tell": 7}}, "rev-vdW-DF2 against r²SCAN+rVV10": {"on_each_member's_sign": {"agree": 10, "disagree": 0}, "on_each_pair's_order": {"agree": 36, "disagree": 2, "too_close_to_tell": 7}, "mean_difference": 0.161, "mean_absolute_difference_as_percent_of_the_mean_size": 14.4, "mean_absolute_difference_in_changes_between_members_as_percent_of_their_mean_size": 33.7}, "optB88-vdW against r²SCAN+rVV10": {"on_each_member's_sign": {"agree": 10, "disagree": 0}, "on_each_pair's_order": {"agree": 32, "disagree": 6, "too_close_to_tell": 7}, "mean_difference": 0.056, "mean_absolute_difference_as_percent_of_the_mean_size": 9.1, "mean_absolute_difference_in_changes_between_members_as_percent_of_their_mean_size": 61.2}, "HSE06-D3(BJ) against r²SCAN+rVV10": {"on_each_member's_sign": {"agree": 5, "disagree": 0}, "on_each_pair's_order": {"agree": 9, "disagree": 0, "too_close_to_tell": 1}, "mean_difference": -0.064, "mean_absolute_difference_as_percent_of_the_mean_size": 6.0, "mean_absolute_difference_in_changes_between_members_as_percent_of_their_mean_size": 24.1}, "ωB97M-V against r²SCAN+rVV10": {"on_each_member's_sign": {"agree": 5, "disagree": 0}, "on_each_pair's_order": {"agree": 8, "disagree": 0, "too_close_to_tell": 2}, "mean_difference": 0.02, "mean_absolute_difference_as_percent_of_the_mean_size": 2.7, "mean_absolute_difference_in_changes_between_members_as_percent_of_their_mean_size": 22.3}}}, {"quantity": "the energy of the fastest reaction's top, from the reactants, in eV", "methods_and_checks": ["Plane-wave PAW DFT on slabs in the DFT code. Learned potentials proposed the structures, r²SCAN+rVV10 converged them, and any other method is a single point on those. Energies have no zero-point terms. The fastest of the searched reactions is taken for each member, by transition-state theory at 250 °C and 10 Pa, so its sort can change along the series. No rate can exceed the gas's collisions with a site. A star marks what is bound to the surface, and an amorphous face is one small patch, whose sites may not be typical. A product can fall back until its by-product leaves, or until a further step uses it up, which is assumed to take a second. An H atom that splits off an arriving molecule on a metal is assumed not to return. This method's transition states missed our check against measurements: r²SCAN+rVV10 put 18 of 19, mostly of small molecules on silicon and metals, lower against the gas than experiments do, and was off by 0.38 eV on average (76% of their mean size, or 3.7 decades in a rate at 250 °C), and rev-vdW-DF2 by 0.30 eV (59%). A second check judged r²SCAN+rVV10's mean errors by pass marks that we fixed beforehand. Its measurements are mostly of small molecules, and its desorptions mostly of weakly bound ones, near 200 K. The 55 free-energy barriers to desorption from metals were 22% off, mostly too high, which passes, but is no better than guessing one value for all (rev-vdW-DF2 was 30% off, mostly too low, and misses). Without Au and Ag r²SCAN+rVV10's error is 32%, which would miss. The 31 on bare oxides and graphite were 18% off, which passes (rev-vdW-DF2 was 29% off, and misses). The 20 prefactors of desorption were 1.5 decades off, mostly too high, which only just passes, but is no better than guessing one value for all. The 16 free-energy barriers to a first reaction on metals were 26% off, mostly too low, which misses (rev-vdW-DF2 was 26% off, mostly too low, and misses). The 14 free-energy barriers to a layer's decomposition on metals were 51% off, mostly too high, which misses, and is no better than guessing one value for all (rev-vdW-DF2 was 50% off, and misses). The worst was four times too high, in a perfect layer that left its fragments no free site, and 3 more layers gave no value. The 10 chances that a precursor reacts at a collision were 4.2 decades off, too high in 8, which misses, and is no better than guessing one value for all (rev-vdW-DF2 was 4.0 decades off, too high in 8, and misses). About half of those references are our estimates from the dose that saturates a face, whereas the calculation is for its best site. The 12 chances that H₂ or CH₄ reacts at a collision with a metal were 1.6 decades off, too high in 12, which passes (rev-vdW-DF2 was 1.0 decades off, too high in 10, and passes). The 43 full layers' densities were 27% off, which misses. On metals the outcome was right for 42 of 43 molecules that react on heating, and 18 of 27 that leave whole, which misses. Another 5 of its slowest cases hadn't ended. No rate was checked for a precursor of Mo, Ru or Hf, on a native oxide, or for any precursor on a layer. These are calculated steps on ideal slabs, and no forecast of whether or where a film grows, even where the methods agree. A rule that we built on such steps called 22 of 50 published cases of selective deposition rightly (44%), where always saying “no selectivity” gets 25."], "members": [{"member": "amorphous Al₂O₃ with 7.2 OH per nm²", "note": "OH* + MeSO₃H → O₃SMe* + H₂O.", "r²SCAN+rVV10": -1.39, "rev-vdW-DF2": -1.16, "optB88-vdW": -1.31, "HSE06-D3(BJ)": -1.37, "ωB97M-V": -1.46}, {"member": "amorphous HfO₂ with 6.7 OH per nm²", "note": "OH* + MeSO₃H → O₃SMe* + H₂O. Another proposed path, which might be lower, came to nothing in DFT. In r²SCAN+rVV10 its products lie 0.22 eV above that top, which can matter more to its rate.", "r²SCAN+rVV10": -1.24, "rev-vdW-DF2": -1.07, "optB88-vdW": -1.14, "HSE06-D3(BJ)": -1.27, "ωB97M-V": -1.19}, {"member": "amorphous SiO₂ with 4.1 OH per nm²", "note": "OH* + MeSO₃H → O₃SMe* + H₂O. In r²SCAN+rVV10 its products lie 0.20 eV above that top, which can matter more to its rate.", "r²SCAN+rVV10": -0.6, "rev-vdW-DF2": -0.46, "optB88-vdW": -0.58, "HSE06-D3(BJ)": -0.57, "ωB97M-V": -0.53}, {"member": "amorphous Si₃N₄ with 4.3 NH₂ and 4.3 NH per nm²", "note": "NH₂* + MeSO₃H → O₃SMe* + NH₃. One of its paths starts from a minimum at about -1.6 eV in r²SCAN+rVV10, which lies below the bound molecule but wasn't counted as whole. A molecule that settles there is held more firmly, and may face higher barriers, than is given.", "r²SCAN+rVV10": -0.61, "rev-vdW-DF2": -0.52, "optB88-vdW": -0.65, "HSE06-D3(BJ)": -0.64, "ωB97M-V": -0.65}, {"member": "bare Cu(111)", "note": "MeSO₃H → O₃SMe* + H*, by O–H scission.", "r²SCAN+rVV10": -0.37, "rev-vdW-DF2": -0.05, "optB88-vdW": -0.1}, {"member": "bare Mo(110)", "note": "MeSO₃H → O₃SMe* + H*, by O–H scission. A path with no barrier was found. The search for poses also met a reacted state (MeSO₃H → CH₄SO₂* + O*) at about -3.9 eV in r²SCAN+rVV10, below the bound molecule and every product on the surface that is given. No path to it is given, so the molecule may be held more firmly than these values and rates suggest."}, {"member": "bare Ru(0001)", "note": "MeSO₃H → O₃SMe* + H*, by O–H scission. The search for poses also met a reacted state (MeSO₃H → CH₃SO₂* + HO*) at about -3.3 eV in r²SCAN+rVV10, below the bound molecule and every product on the surface that is given. No path to it is given, so the molecule may be held more firmly than these values and rates suggest.", "r²SCAN+rVV10": -1.07, "rev-vdW-DF2": -0.78, "optB88-vdW": -0.79}, {"member": "bare TiN(100)", "note": "MeSO₃H → O₃SMe* + H*, by O–H scission, with the H going to the face's N. A path with no barrier was found."}, {"member": "bare W(110)", "note": "MeSO₃H → O₃SMe* + H*, by O–H scission. A path with no barrier was found. The search for poses also met a reacted state (MeSO₃H → CH₃SO₃* + H*) at about -3.5 eV in r²SCAN+rVV10, below the bound molecule and every product on the surface that is given. No path to it is given, so the molecule may be held more firmly than these values and rates suggest."}, {"member": "methylated amorphous SiO₂ (a model of SiOCH), with 2.8 Si–CH₃ and 1.4 OH per nm²", "note": "OH* + MeSO₃H → O₃SMe* + H₂O. Another proposed path, which might be lower, came to nothing in DFT. A stretch of its way has no located saddle, and a higher one may lie there. One of its bonds parts where no saddle was located, so its saddle is that of another stage.", "r²SCAN+rVV10": -0.06, "rev-vdW-DF2": 0.05, "optB88-vdW": -0.11, "HSE06-D3(BJ)": -0.03, "ωB97M-V": -0.09}], "agreement": {"margin": 0.03, "all methods": {"on_each_member's_sign": {"agree": 6, "disagree": 1}, "on_each_pair's_order": {"agree": 19, "disagree": 0, "too_close_to_tell": 2}}, "rev-vdW-DF2 against r²SCAN+rVV10": {"on_each_member's_sign": {"agree": 6, "disagree": 1}, "on_each_pair's_order": {"agree": 20, "disagree": 0, "too_close_to_tell": 1}, "mean_difference": 0.193, "mean_absolute_difference_as_percent_of_the_mean_size": 25.3, "mean_absolute_difference_in_changes_between_members_as_percent_of_their_mean_size": 18.4}, "optB88-vdW against r²SCAN+rVV10": {"on_each_member's_sign": {"agree": 7, "disagree": 0}, "on_each_pair's_order": {"agree": 19, "disagree": 0, "too_close_to_tell": 2}, "mean_difference": 0.0943, "mean_absolute_difference_as_percent_of_the_mean_size": 15.7, "mean_absolute_difference_in_changes_between_members_as_percent_of_their_mean_size": 27.3}, "HSE06-D3(BJ) against r²SCAN+rVV10": {"on_each_member's_sign": {"agree": 4, "disagree": 0, "too_close_to_tell": 1}, "on_each_pair's_order": {"agree": 9, "disagree": 0, "too_close_to_tell": 1}, "mean_difference": 0.004, "mean_absolute_difference_as_percent_of_the_mean_size": 3.6, "mean_absolute_difference_in_changes_between_members_as_percent_of_their_mean_size": 5.5}, "ωB97M-V against r²SCAN+rVV10": {"on_each_member's_sign": {"agree": 5, "disagree": 0}, "on_each_pair's_order": {"agree": 9, "disagree": 0, "too_close_to_tell": 1}, "mean_difference": -0.004, "mean_absolute_difference_as_percent_of_the_mean_size": 6.7, "mean_absolute_difference_in_changes_between_members_as_percent_of_their_mean_size": 11.2}}}, {"quantity": "the fastest reaction's barrier from the bound molecule, in eV", "methods_and_checks": ["Plane-wave PAW DFT on slabs in the DFT code. Learned potentials proposed the structures, r²SCAN+rVV10 converged them, and any other method is a single point on those. Energies have no zero-point terms. The fastest of the searched reactions is taken for each member, by transition-state theory at 250 °C and 10 Pa, so its sort can change along the series. No rate can exceed the gas's collisions with a site. A star marks what is bound to the surface, and an amorphous face is one small patch, whose sites may not be typical. A product can fall back until its by-product leaves, or until a further step uses it up, which is assumed to take a second. An H atom that splits off an arriving molecule on a metal is assumed not to return. This method's transition states missed our check against measurements: r²SCAN+rVV10 put 18 of 19, mostly of small molecules on silicon and metals, lower against the gas than experiments do, and was off by 0.38 eV on average (76% of their mean size, or 3.7 decades in a rate at 250 °C), and rev-vdW-DF2 by 0.30 eV (59%). A second check judged r²SCAN+rVV10's mean errors by pass marks that we fixed beforehand. Its measurements are mostly of small molecules, and its desorptions mostly of weakly bound ones, near 200 K. The 55 free-energy barriers to desorption from metals were 22% off, mostly too high, which passes, but is no better than guessing one value for all (rev-vdW-DF2 was 30% off, mostly too low, and misses). Without Au and Ag r²SCAN+rVV10's error is 32%, which would miss. The 31 on bare oxides and graphite were 18% off, which passes (rev-vdW-DF2 was 29% off, and misses). The 20 prefactors of desorption were 1.5 decades off, mostly too high, which only just passes, but is no better than guessing one value for all. The 16 free-energy barriers to a first reaction on metals were 26% off, mostly too low, which misses (rev-vdW-DF2 was 26% off, mostly too low, and misses). The 14 free-energy barriers to a layer's decomposition on metals were 51% off, mostly too high, which misses, and is no better than guessing one value for all (rev-vdW-DF2 was 50% off, and misses). The worst was four times too high, in a perfect layer that left its fragments no free site, and 3 more layers gave no value. The 10 chances that a precursor reacts at a collision were 4.2 decades off, too high in 8, which misses, and is no better than guessing one value for all (rev-vdW-DF2 was 4.0 decades off, too high in 8, and misses). About half of those references are our estimates from the dose that saturates a face, whereas the calculation is for its best site. The 12 chances that H₂ or CH₄ reacts at a collision with a metal were 1.6 decades off, too high in 12, which passes (rev-vdW-DF2 was 1.0 decades off, too high in 10, and passes). The 43 full layers' densities were 27% off, which misses. On metals the outcome was right for 42 of 43 molecules that react on heating, and 18 of 27 that leave whole, which misses. Another 5 of its slowest cases hadn't ended. No rate was checked for a precursor of Mo, Ru or Hf, on a native oxide, or for any precursor on a layer. These are calculated steps on ideal slabs, and no forecast of whether or where a film grows, even where the methods agree. A rule that we built on such steps called 22 of 50 published cases of selective deposition rightly (44%), where always saying “no selectivity” gets 25."], "members": [{"member": "amorphous Al₂O₃ with 7.2 OH per nm²", "note": "OH* + MeSO₃H → O₃SMe* + H₂O.", "r²SCAN+rVV10": 0.08, "rev-vdW-DF2": 0.17, "optB88-vdW": 0.13, "HSE06-D3(BJ)": 0.08, "ωB97M-V": -0.05}, {"member": "amorphous SiO₂ with 4.1 OH per nm²", "note": "OH* + MeSO₃H → O₃SMe* + H₂O. In r²SCAN+rVV10 its products lie 0.20 eV above that top, which can matter more to its rate.", "r²SCAN+rVV10": 0.64, "rev-vdW-DF2": 0.7, "optB88-vdW": 0.77, "HSE06-D3(BJ)": 0.75, "ωB97M-V": 0.72}, {"member": "amorphous Si₃N₄ with 4.3 NH₂ and 4.3 NH per nm²", "note": "NH₂* + MeSO₃H → O₃SMe* + NH₃. One of its paths starts from a minimum at about -1.6 eV in r²SCAN+rVV10, which lies below the bound molecule but wasn't counted as whole. A molecule that settles there is held more firmly, and may face higher barriers, than is given.", "r²SCAN+rVV10": 0.49, "rev-vdW-DF2": 0.47, "optB88-vdW": 0.44, "HSE06-D3(BJ)": 0.53, "ωB97M-V": 0.38}, {"member": "bare Cu(111)", "note": "MeSO₃H → O₃SMe* + H*, by O–H scission.", "r²SCAN+rVV10": 0.35, "rev-vdW-DF2": 0.45, "optB88-vdW": 0.48}, {"member": "bare Ru(0001)", "note": "MeSO₃H → O₃SMe* + H*, by O–H scission. The search for poses also met a reacted state (MeSO₃H → CH₃SO₂* + HO*) at about -3.3 eV in r²SCAN+rVV10, below the bound molecule and every product on the surface that is given. No path to it is given, so the molecule may be held more firmly than these values and rates suggest.", "r²SCAN+rVV10": 0.07, "rev-vdW-DF2": 0.08, "optB88-vdW": 0.1}, {"member": "methylated amorphous SiO₂ (a model of SiOCH), with 2.8 Si–CH₃ and 1.4 OH per nm²", "note": "OH* + MeSO₃H → O₃SMe* + H₂O. Another proposed path, which might be lower, came to nothing in DFT. A stretch of its way has no located saddle, and a higher one may lie there. One of its bonds parts where no saddle was located, so its saddle is that of another stage.", "r²SCAN+rVV10": 0.91, "rev-vdW-DF2": 0.96, "optB88-vdW": 0.99, "HSE06-D3(BJ)": 1.03, "ωB97M-V": 0.91}], "agreement": {"margin": 0.03, "all methods": {"on_each_member's_sign": {"agree": 5, "disagree": 1}, "on_each_pair's_order": {"agree": 13, "disagree": 1, "too_close_to_tell": 1}}, "rev-vdW-DF2 against r²SCAN+rVV10": {"on_each_member's_sign": {"agree": 6, "disagree": 0}, "on_each_pair's_order": {"agree": 13, "disagree": 0, "too_close_to_tell": 2}, "mean_difference": 0.0483, "mean_absolute_difference_as_percent_of_the_mean_size": 13.0, "mean_absolute_difference_in_changes_between_members_as_percent_of_their_mean_size": 14.1}, "optB88-vdW against r²SCAN+rVV10": {"on_each_member's_sign": {"agree": 6, "disagree": 0}, "on_each_pair's_order": {"agree": 13, "disagree": 1, "too_close_to_tell": 1}, "mean_difference": 0.0617, "mean_absolute_difference_as_percent_of_the_mean_size": 18.5, "mean_absolute_difference_in_changes_between_members_as_percent_of_their_mean_size": 20.4}, "HSE06-D3(BJ) against r²SCAN+rVV10": {"on_each_member's_sign": {"agree": 4, "disagree": 0}, "on_each_pair's_order": {"agree": 6, "disagree": 0}, "mean_difference": 0.0675, "mean_absolute_difference_as_percent_of_the_mean_size": 12.7, "mean_absolute_difference_in_changes_between_members_as_percent_of_their_mean_size": 16.3}, "ωB97M-V against r²SCAN+rVV10": {"on_each_member's_sign": {"agree": 3, "disagree": 1}, "on_each_pair's_order": {"agree": 6, "disagree": 0}, "mean_difference": -0.04, "mean_absolute_difference_as_percent_of_the_mean_size": 15.1, "mean_absolute_difference_in_changes_between_members_as_percent_of_their_mean_size": 28.0}}}, {"quantity": "the fastest reaction's effective free-energy barrier G at 250 °C and 10 Pa, in eV, such that its rate for a site is (kT/h) exp(−G/kT)", "methods_and_checks": ["Plane-wave PAW DFT on slabs in the DFT code. Learned potentials proposed the structures, r²SCAN+rVV10 converged them, and any other method is a single point on those. Energies have no zero-point terms. The fastest of the searched reactions is taken for each member, by transition-state theory at 250 °C and 10 Pa, so its sort can change along the series. No rate can exceed the gas's collisions with a site. A star marks what is bound to the surface, and an amorphous face is one small patch, whose sites may not be typical. A product can fall back until its by-product leaves, or until a further step uses it up, which is assumed to take a second. An H atom that splits off an arriving molecule on a metal is assumed not to return. This method's transition states missed our check against measurements: r²SCAN+rVV10 put 18 of 19, mostly of small molecules on silicon and metals, lower against the gas than experiments do, and was off by 0.38 eV on average (76% of their mean size, or 3.7 decades in a rate at 250 °C), and rev-vdW-DF2 by 0.30 eV (59%). A second check judged r²SCAN+rVV10's mean errors by pass marks that we fixed beforehand. Its measurements are mostly of small molecules, and its desorptions mostly of weakly bound ones, near 200 K. The 55 free-energy barriers to desorption from metals were 22% off, mostly too high, which passes, but is no better than guessing one value for all (rev-vdW-DF2 was 30% off, mostly too low, and misses). Without Au and Ag r²SCAN+rVV10's error is 32%, which would miss. The 31 on bare oxides and graphite were 18% off, which passes (rev-vdW-DF2 was 29% off, and misses). The 20 prefactors of desorption were 1.5 decades off, mostly too high, which only just passes, but is no better than guessing one value for all. The 16 free-energy barriers to a first reaction on metals were 26% off, mostly too low, which misses (rev-vdW-DF2 was 26% off, mostly too low, and misses). The 14 free-energy barriers to a layer's decomposition on metals were 51% off, mostly too high, which misses, and is no better than guessing one value for all (rev-vdW-DF2 was 50% off, and misses). The worst was four times too high, in a perfect layer that left its fragments no free site, and 3 more layers gave no value. The 10 chances that a precursor reacts at a collision were 4.2 decades off, too high in 8, which misses, and is no better than guessing one value for all (rev-vdW-DF2 was 4.0 decades off, too high in 8, and misses). About half of those references are our estimates from the dose that saturates a face, whereas the calculation is for its best site. The 12 chances that H₂ or CH₄ reacts at a collision with a metal were 1.6 decades off, too high in 12, which passes (rev-vdW-DF2 was 1.0 decades off, too high in 10, and passes). The 43 full layers' densities were 27% off, which misses. On metals the outcome was right for 42 of 43 molecules that react on heating, and 18 of 27 that leave whole, which misses. Another 5 of its slowest cases hadn't ended. No rate was checked for a precursor of Mo, Ru or Hf, on a native oxide, or for any precursor on a layer. These are calculated steps on ideal slabs, and no forecast of whether or where a film grows, even where the methods agree. A rule that we built on such steps called 22 of 50 published cases of selective deposition rightly (44%), where always saying “no selectivity” gets 25."], "members": [{"member": "amorphous Al₂O₃ with 7.2 OH per nm²", "note": "OH* + MeSO₃H → O₃SMe* + H₂O. In r²SCAN+rVV10 that rate is 10^4.4 s⁻¹.", "r²SCAN+rVV10": 0.9, "rev-vdW-DF2": 0.9, "optB88-vdW": 0.9, "HSE06-D3(BJ)": 0.9, "ωB97M-V": 0.9}, {"member": "amorphous HfO₂ with 6.7 OH per nm²", "note": "OH* + MeSO₃H → O₃SMe* + H₂O. Another proposed path, which might be lower, came to nothing in DFT. In r²SCAN+rVV10 its products lie 0.22 eV above that top, which can matter more to its rate. In r²SCAN+rVV10 that rate is 10^4.4 s⁻¹.", "r²SCAN+rVV10": 0.9, "rev-vdW-DF2": 0.9, "optB88-vdW": 0.9, "HSE06-D3(BJ)": 0.9, "ωB97M-V": 0.9}, {"member": "amorphous SiO₂ with 4.1 OH per nm²", "note": "OH* + MeSO₃H → O₃SMe* + H₂O. In r²SCAN+rVV10 its products lie 0.20 eV above that top, which can matter more to its rate. In r²SCAN+rVV10 that rate is 10^2.8 s⁻¹.", "r²SCAN+rVV10": 1.06, "rev-vdW-DF2": 1.2, "optB88-vdW": 1.09, "HSE06-D3(BJ)": 1.09, "ωB97M-V": 1.13}, {"member": "amorphous Si₃N₄ with 4.3 NH₂ and 4.3 NH per nm²", "note": "NH₂* + MeSO₃H → O₃SMe* + NH₃. In r²SCAN+rVV10 that rate is 10^3.6 s⁻¹. One of its paths starts from a minimum at about -1.6 eV in r²SCAN+rVV10, which lies below the bound molecule but wasn't counted as whole. A molecule that settles there is held more firmly, and may face higher barriers, than is given.", "r²SCAN+rVV10": 0.98, "rev-vdW-DF2": 1.06, "optB88-vdW": 0.95, "HSE06-D3(BJ)": 0.95, "ωB97M-V": 0.95}, {"member": "bare Cu(111)", "note": "MeSO₃H → O₃SMe* + H*, by O–H scission. In r²SCAN+rVV10 that rate is 10^4.2 s⁻¹. By r²SCAN+rVV10 at 250 °C its H could return within a second, so its rate holds only if that H is carried off.", "r²SCAN+rVV10": 0.91, "rev-vdW-DF2": 1.17, "optB88-vdW": 1.12}, {"member": "bare Mo(110)", "note": "MeSO₃H → O₃SMe* + H*, by O–H scission. A path with no barrier was found. In r²SCAN+rVV10 that rate is 10^4.4 s⁻¹. The search for poses also met a reacted state (MeSO₃H → CH₄SO₂* + O*) at about -3.9 eV in r²SCAN+rVV10, below the bound molecule and every product on the surface that is given. No path to it is given, so the molecule may be held more firmly than these values and rates suggest.", "r²SCAN+rVV10": 0.9, "rev-vdW-DF2": 0.9, "optB88-vdW": 0.9}, {"member": "bare Ru(0001)", "note": "MeSO₃H → O₃SMe* + H*, by O–H scission. In r²SCAN+rVV10 that rate is 10^4.4 s⁻¹. The search for poses also met a reacted state (MeSO₃H → CH₃SO₂* + HO*) at about -3.3 eV in r²SCAN+rVV10, below the bound molecule and every product on the surface that is given. No path to it is given, so the molecule may be held more firmly than these values and rates suggest.", "r²SCAN+rVV10": 0.9, "rev-vdW-DF2": 0.9, "optB88-vdW": 0.9}, {"member": "bare TiN(100)", "note": "MeSO₃H → O₃SMe* + H*, by O–H scission, with the H going to the face's N. A path with no barrier was found. In r²SCAN+rVV10 that rate is 10^4.4 s⁻¹.", "r²SCAN+rVV10": 0.9, "rev-vdW-DF2": 0.9, "optB88-vdW": 0.9}, {"member": "bare W(110)", "note": "MeSO₃H → O₃SMe* + H*, by O–H scission. A path with no barrier was found. In r²SCAN+rVV10 that rate is 10^4.4 s⁻¹. The search for poses also met a reacted state (MeSO₃H → CH₃SO₃* + H*) at about -3.5 eV in r²SCAN+rVV10, below the bound molecule and every product on the surface that is given. No path to it is given, so the molecule may be held more firmly than these values and rates suggest.", "r²SCAN+rVV10": 0.9, "rev-vdW-DF2": 0.9, "optB88-vdW": 0.9}, {"member": "methylated amorphous SiO₂ (a model of SiOCH), with 2.8 Si–CH₃ and 1.4 OH per nm²", "note": "OH* + MeSO₃H → O₃SMe* + H₂O. Another proposed path, which might be lower, came to nothing in DFT. A stretch of its way has no located saddle, and a higher one may lie there. One of its bonds parts where no saddle was located, so its saddle is that of another stage. In r²SCAN+rVV10 that rate is 10^-1.6 s⁻¹.", "r²SCAN+rVV10": 1.52, "rev-vdW-DF2": 1.63, "optB88-vdW": 1.47, "HSE06-D3(BJ)": 1.55, "ωB97M-V": 1.49}], "agreement": {"margin": 0.05, "all methods": {"on_each_member's_sign": {"agree": 10, "disagree": 0}, "on_each_pair's_order": {"agree": 16, "disagree": 1, "too_close_to_tell": 28}}, "rev-vdW-DF2 against r²SCAN+rVV10": {"on_each_member's_sign": {"agree": 10, "disagree": 0}, "on_each_pair's_order": {"agree": 22, "disagree": 1, "too_close_to_tell": 22}, "mean_difference": 0.059, "mean_absolute_difference_as_percent_of_the_mean_size": 6.0, "mean_absolute_difference_in_changes_between_members_as_percent_of_their_mean_size": 57.6}, "optB88-vdW against r²SCAN+rVV10": {"on_each_member's_sign": {"agree": 10, "disagree": 0}, "on_each_pair's_order": {"agree": 16, "disagree": 1, "too_close_to_tell": 28}, "mean_difference": 0.016, "mean_absolute_difference_as_percent_of_the_mean_size": 3.2, "mean_absolute_difference_in_changes_between_members_as_percent_of_their_mean_size": 38.7}, "HSE06-D3(BJ) against r²SCAN+rVV10": {"on_each_member's_sign": {"agree": 5, "disagree": 0}, "on_each_pair's_order": {"agree": 7, "disagree": 0, "too_close_to_tell": 3}, "mean_difference": 0.006, "mean_absolute_difference_as_percent_of_the_mean_size": 1.7, "mean_absolute_difference_in_changes_between_members_as_percent_of_their_mean_size": 10.7}, "ωB97M-V against r²SCAN+rVV10": {"on_each_member's_sign": {"agree": 5, "disagree": 0}, "on_each_pair's_order": {"agree": 7, "disagree": 0, "too_close_to_tell": 3}, "mean_difference": 0.002, "mean_absolute_difference_as_percent_of_the_mean_size": 2.4, "mean_absolute_difference_in_changes_between_members_as_percent_of_their_mean_size": 16.4}}}]}